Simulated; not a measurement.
{"formula": "Ba2Pd6ZnGe", "space_group": "C2/m", "property": "relaxed structure and formation energy", "method": {"name": "r²SCAN", "program": "dft", "known_error": "On alloys and other crystals with few anions or none in our tests, it missed measured formation enthalpies by 0.05 eV per atom and volumes by 1.5% on average. Its competing phases and elements may have used any of our builds. Put on one zero, their energies agreed within 0.13 meV per atom in nine of ten, but about one magnetic run in fifty ended in another state."}, "notes": ["A learned potential took the relaxation's first steps, and DFT finished it. No distortion of lower symmetry was looked for, except any that an order of spins or orbitals brings, so the crystal may be unstable against one.", "The hull is built from a list of measured and predicted phases of these elements, in the same method. Most of those were relaxed by a learned potential and then loosely by DFT, which in a few left the potential's cell as it was.", "In our tests the cohesive energies of 22 transition metals missed by 0.4 eV per atom on average, and a compound carries its elements' errors in proportion.", "The states at the Fermi level are averaged over about 0.1 eV.", "A label such as Pd1 counts that element's sites, in the structure's order.", "Our list of phases has no other structure of this formula, so none was compared."], "values": {"formation_energy_eV_per_atom": -0.596, "energy_above_hull_meV_per_atom": 58, "cohesive_energy_eV_per_atom": 4.0, "band_gap_eV": 0.0, "states_at_fermi_level_per_eV_per_atom": 0.29, "unenhanced_sommerfeld_coefficient_mJ_per_K2_per_mol_of_atoms": 0.68, "density_g_per_cm3": 8.04, "volume_Å3_per_atom": 21.71, "magnetic_order": "none", "dimensions_of_bonding": 3, "is_polar": false, "nearest_neighbours_Å": {"Pd–Ge": 2.46, "Pd–Zn": 2.57, "Ba–Pd": 3.21}, "neighbours": {"Ba": "11 Pd at 3.21 to 3.54 Å and 2 Zn at 3.63 Å", "Pd1": "1 Ge at 2.54 Å, 1 Zn at 2.58 Å, 4 Pd (2 at 2.70 and 2 at 2.73 Å) and 3 Ba (2 at 3.21 and 1 at 3.44 Å)", "Pd2": "1 Ge at 2.46 Å, 1 Zn at 2.57 Å, 4 Pd at 2.70 to 2.92 Å and 4 Ba at 3.31 to 3.54 Å", "Zn": "6 Pd (4 at 2.57 and 2 at 2.58 Å) and 4 Ba at 3.63 Å", "Ge": "6 Pd (4 at 2.46 and 2 at 2.54 Å)"}, "shortest_distances_of_other_pairs_Å": {"Ba–Ge": 3.74}, "lowest_mixture_of_other_formulas": [{"formula": "BaPd3Ge", "space_group": "I4_1md", "share_of_atoms": 0.5, "formation_energy_eV_per_atom": -0.681, "structure_is_by_analogy": true}, {"formula": "BaPd2", "space_group": "Fd-3m", "share_of_atoms": 0.3, "formation_energy_eV_per_atom": -0.648, "structure_is_from": "the Materials Project"}, {"formula": "PdZn", "space_group": "P4/mmm", "share_of_atoms": 0.2, "formation_energy_eV_per_atom": -0.596, "structure_is_from": "the Materials Project"}], "energy_above_that_mixture_meV_per_atom": 58}, "structure": {"cell": {"a": 12.228, "b": 5.687, "c": 8.254, "beta": 130.84}, "sites": [["Ba", "4i", 0.2579, 0, 0.806], ["Pd", "4i", 0.249, 0, 0.3813], ["Pd", "8j", 0.0233, 0.2429, 0.2839], ["Zn", "2a", 0, 0, 0], ["Ge", "2d", 0, 0.5, 0.5]], "relaxed_in": "r²SCAN", "before_relaxation": {"source": "a calculated one from the Alexandria database", "space_group": "C2/m", "cell": {"a": 12.317, "b": 5.757, "c": 8.332, "beta": 130.68}, "sites": [["Ba", "4i", 0.2584, 0, 0.8053], ["Pd", "4i", 0.2495, 0, 0.3837], ["Pd", "8j", 0.0219, 0.2436, 0.2828], ["Zn", "2a", 0, 0, 0], ["Ge", "2d", 0, 0.5, 0.5]]}}, "notes_on_the_results": {"notes": ["The formation energy is relative to bcc Ba, fcc Pd (ferromagnetic in r²SCAN, unlike the real metal; the moments lower that metal by about 10 meV per Pd atom), hcp Zn and diamond Ge.", "No lower state came from starting with parallel spins.", "Its electrons could fill whole bands, but these overlap the next by at least 1.10 eV."]}, "run_times": {"relaxation_and_ground_state": ["The learned potential PET-MAD, first guess at the structure, which DFT may not use (10 atoms): 17 s on 4 vCPUs (AMD EPYC).", "r²SCAN single point, 2 runs (10 atoms): 16 s (144 k-points, light settings) and 20 s (45 k-points, spin-polarised) on 4 vCPUs (Intel Xeon).", "r²SCAN single point, 3 runs (10 atoms): from 8 s to 12 s (both of those: 144 k-points, spin-polarised, light settings) on 16 vCPUs, summing to 32 s.", "r²SCAN relaxation (10 atoms, 180 k-points, 6 steps): 11 s on 16 vCPUs (AMD EPYC).", "r²SCAN single point with band energies (10 atoms, 240 k-points, bands at 300 k-points): 18 s on 16 vCPUs (AMD EPYC).", "Together these used 20 vCPU-minutes."]}}